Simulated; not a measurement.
{"formula": "Na2OsCl6", "space_group": "R-3", "property": "one free layer's structure and bands, and the energy to peel it off the crystal", "method": {"name": "r²SCAN+rVV10, with HSE06 for the gap that is marked so", "program": "dft", "known_error": "Layers with moments or a Hubbard U are all but untested against measurement, and in our tests of r²SCAN+rVV10 on others its exfoliation energies lay within the wide scatter of measurements for three crystals and 35% under the one measurement for a fourth, the gaps of 11 monolayers were on average a fifth narrower than tunnelling spectra give on a substrate (which itself narrows them), and the ionisation energies of three dichalcogenides were within 0.15 eV of the usual values on a substrate, so that with the narrow gaps their affinities came out 0.4 to 0.6 eV too large, while wide-gap BN's ionisation energy was 1.5 eV too small. Those tests were all without HSE06."}, "notes": ["The gap is called direct or indirect in the zone of the layer's magnetic cell.", "The layer's other figures leave out spin–orbit coupling.", "The free layer keeps the order of spins that it has within the crystal, and no other was tried.", "The crystal's spins or orbitals distort it. The bulk structure given here averages that out, but the layer keeps it, and its strain and contacts are counted from the distorted crystal.", "The shortest contact between the crystal's layers is Cl–Cl.", "The layer was relaxed with about 14 Å of vacuum between its images, keeping its symmetry, and wasn't tested for distortions or unstable vibrations. Its cell is converged to about 0.3% by its stress, with any steps made between relaxations in fixed cells.", "The space group and the ground state are the bulk crystal's, as are the sizes of the errors in the later notes, though their warnings about the method hold for the layer too.", "The remaining notes are on the crystal's structure and ground state.", "Without a U, the gap in r²SCAN+rVV10 of a compound with moments on an open d shell can be several times too narrow.", "The magnetic orders were compared without spin–orbit coupling, which is strong on Os, and can change which is lowest.", "r²SCAN+rVV10 can choose the wrong magnetic order, or give one to a crystal that really has none."], "caution": "Some of these results are doubtful; see the notes after them.", "structure": {"free_layer": {"layer_group_in_its_standard_setting": "p-1", "cell": {"a": 6.691, "b": 11.539, "gamma": 90.05}, "columns": ["element", "x", "y", "height_Å", "moment_within_its_sphere_μB"], "atoms": [["Na", 0.2505, 0.4161, -0.145, 0.0], ["Na", 0.7505, 0.9161, -0.145, 0.0], ["Na", 0.2495, 0.0839, 0.145, 0.0], ["Na", 0.7495, 0.5839, 0.145, 0.0], ["Os", 0.25, 0.75, 0.0, 1.22], ["Os", 0.75, 0.25, 0.0, -1.22], ["Cl", 0.4669, 0.2416, -1.376, -0.05], ["Cl", 0.9669, 0.7416, -1.376, 0.05], ["Cl", 0.3813, 0.8959, -1.368, 0.05], ["Cl", 0.8813, 0.3959, -1.368, -0.05], ["Cl", 0.4064, 0.6093, -1.354, 0.03], ["Cl", 0.9064, 0.1093, -1.354, -0.03], ["Cl", 0.0936, 0.8907, 1.354, 0.03], ["Cl", 0.5936, 0.3907, 1.354, -0.03], ["Cl", 0.1187, 0.6041, 1.368, 0.05], ["Cl", 0.6187, 0.1041, 1.368, -0.05], ["Cl", 0.0331, 0.2584, 1.376, -0.05], ["Cl", 0.5331, 0.7584, 1.376, 0.05]], "relaxed_in": "r²SCAN+rVV10"}, "bulk_crystal": {"cell": {"a": 6.661, "c": 16.498}, "sites": [["Na", "6c", 0, 0, 0.3059], ["Os", "3a", 0, 0, 0], ["Cl", "18f", 0.0447, 0.3075, 0.0819]], "relaxed_in": "r²SCAN+rVV10", "starting_structure": "a calculated one, made by putting other elements into a structure from the Materials Project or the Crystallography Open Database and relaxing it with the learned potential PET-OMat"}}, "values": {"exfoliation_energy_meV_per_Å2": 12.1, "exfoliation_energy_meV_per_atom": 52, "layer_band_gap_eV": 0.55, "layer_gap_is_direct": true, "layer_valence_top_at": "S", "layer_conduction_bottom_at": "S", "layer_band_gap_hse06_eV": 1.72, "layer_band_gap_with_spin_orbit_eV": 0.56, "layer_ionisation_energy_eV": 6.4, "layer_electron_affinity_eV": 5.85, "layer_magnetic_order": "antiferromagnetic", "layer_thickness_between_outermost_nuclei_Å": 2.75, "layer_strain_when_freed_percent": {"least": -0.1, "greatest": 0.5}, "layer_spacing_in_the_crystal_Å": 5.5, "shortest_contact_between_layers_Å": 3.53}, "ground_state": {"method": "r²SCAN+rVV10", "program": "dft", "energy_above_hull_meV_per_atom": 18, "magnetic_order": "antiferromagnetic"}, "notes_on_the_results": {"notes": ["Where the edges lie is less sure than the gap, since other valleys may come close.", "In HSE06, by the DFT code, at the same positions and without spin–orbit coupling, the layer's gap is 1.72 eV. The crystal's gap in HSE06 is 1.60 eV.", "In the DFT code's r²SCAN+rVV10, the layer's gap is 0.56 eV with spin–orbit coupling and 0.55 eV without. The run with the coupling was started with the spins along the layer's normal.", "The cell given is the layer's magnetic one, with 2 times the area of its chemical cell.", "The remaining notes are on the crystal's structure and ground state.", "The crystal lies 18 meV per atom above another structure of this formula, one from Alexandria in space group P2_1/c.", "In its magnetic order, a distortion strains the crystal by up to 0.9% and shifts atoms by up to 0.02 Å, which is averaged out in the structure that is given.", "By the formula's charges, its Os has four 5d electrons, and in an octahedron spin–orbit coupling usually leaves such an ion with no moment (J = 0). So the real crystal may well have no moments on Os, and no order of them. In our tests K₂OsBr₆ and Ba₂YIrO₆ kept their moments even with the coupling, though both are really non-magnetic (Warzanowski et al., doi:10.1103/PhysRevB.108.125120, 2023; and Hammerath et al., arXiv:1707.06027, 2017)."]}, "run_times": {"this_property": ["r²SCAN+rVV10 single point, 12 runs (18 atoms, spin-polarised): from 27 s to 70 s (both of those: 105 k-points) on 16 vCPUs (Intel Xeon), summing to 8.1 min.", "r²SCAN+rVV10 relaxation in a fixed cell, 5 runs (18 atoms, 15 k-points, spin-polarised, cell with vacuum): from 33 s (5 steps) to 81 s (7 steps) on 16 vCPUs (Intel Xeon), summing to 4.1 min.", "r²SCAN+rVV10 single point with band energies, 5 runs (18 atoms, spin-polarised, cell with vacuum): from 49 s (15 k-points, bands at 32 k-points) to 4.0 min (15 k-points, bands at 81 k-points) on 16 vCPUs (Intel Xeon), summing to 8.8 min.", "HSE06 single point with band energies (18 atoms, 4 k-points, bands at 3 k-points, spin-polarised, cell with vacuum): 70 s on 32 vCPUs (Intel Xeon).", "HSE06 single point with band energies (18 atoms, 18 k-points, bands at 4 k-points, spin-polarised): 65 s on 16 vCPUs (Intel Xeon).", "r²SCAN+rVV10+SOC single point with band energies (18 atoms, 12 k-points, bands at 11 k-points, cell with vacuum): 40 s on 16 vCPUs (AMD EPYC).", "Together these used 6.7 vCPU-hours."]}}